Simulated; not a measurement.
{"formula": "TaVO5", "space_group": "P2_1/c", "property": "surface energy and band edges", "of": {"face": "(1 0 -1)", "termination": "2 O, with Ta at 0.50 Å beneath it as cut"}, "method": {"name": "r²SCAN on a slab", "program": "dft"}, "notes": ["The cut parts a slightly buckled plane of atoms, and a face that ends in the whole plane can have very different values.", "The cut breaks 7.9 Ta–O (1.90 to 1.96 Å) bonds per nm², for the two new faces together.", "The slab is bare and stoichiometric. A learned potential (PET-OMat) chose its cut and starting positions, from which r²SCAN relaxed it.", "The values leave out spin–orbit coupling.", "The remaining notes are on the crystal's structure and ground state.", "In our tests on thirteen oxides of pentavalent V, the gap in r²SCAN was from 13% narrower than the measured one to 30% wider, and more often wider."], "caution": "Some of these results are doubtful; see the notes after them.", "values": {"surface_energy_J_per_m2": null, "ionisation_energy_eV": null, "electron_affinity_eV": null}, "structure": {"cell": {"a": 13.778, "b": 5.53, "c": 13.901, "beta": 120.34}, "sites": [["Ta", "4e", 0.0587, 0.2472, 0.3578], ["Ta", "4e", 0.4413, 0.7486, 0.7991], ["V", "4e", 0.1544, 0.7406, 0.562], ["V", "4e", 0.3457, 0.2424, 0.9076], ["O", "4e", 0.0054, 0.5197, 0.2604], ["O", "4e", 0.0768, 0.7452, 0.1268], ["O", "4e", 0.1194, 0.5251, 0.9724], ["O", "4e", 0.128, 0.0237, 0.9925], ["O", "4e", 0.2045, 0.248, 0.3654], ["O", "4e", 0.2953, 0.7425, 0.1611], ["O", "4e", 0.3749, 0.522, 0.3669], ["O", "4e", 0.378, 0.0234, 0.3509], ["O", "4e", 0.423, 0.2371, 0.5499], ["O", "4e", 0.4971, 0.0192, 0.757]], "relaxed_in": "r²SCAN", "starting_structure": "a calculated one from the Materials Project", "slab": {"atoms": 56, "thickness_A": 12.0, "surface_cell": {"a": 5.53, "b": 13.77, "gamma": 90.0}}}, "ground_state": {"method": "r²SCAN", "program": "dft", "energy_above_hull_meV_per_atom": 0, "magnetic_order": "none"}, "notes_on_the_results": {"notes": ["More than 3.5 Å below the face, neighbouring atoms move 0.5 Å against each other as the slab relaxes, so it may no longer be a piece of this crystal. So its figures are unreliable, and none is given as a value."], "on_the_method": {"known_error": "None applies, since it gives no value."}}, "run_times": {"this_property": ["The learned potential PET-OMat, first guess at the structure, which DFT may not use (56 atoms): 17 s on 4 vCPUs (AMD EPYC).", "The learned potential PET-OMat, screening and relaxations of candidate slabs, 4 runs: from 4.0 min (at most 128 atoms, 1 face) to 19 min (at most 200 atoms, 8 faces) on 16 vCPUs (AMD EPYC), summing to 47 min.", "r²SCAN relaxation in a fixed cell, 7 runs (cell with vacuum): from 36 s (56 atoms, 6 k-points, 5 steps) to 10 min (280 atoms, 4 k-points, 10 steps) on 16 vCPUs (AMD EPYC), summing to 22 min.", "r²SCAN single point, 13 runs: from 17 s (56 atoms, 16 k-points) to 4.1 min (280 atoms, 4 k-points, cell with vacuum) on 16 vCPUs, summing to 14 min.", "r²SCAN single point (56 atoms, 3 k-points, cell with vacuum): 31 s on 4 vCPUs (AMD EPYC).", "r²SCAN single point with band energies, 4 runs: from 12 s (56 atoms, 12 k-points, bands at 1 k-point) to 10 min (280 atoms, 4 k-points, bands at 14 k-points, cell with vacuum) on 16 vCPUs (AMD EPYC), summing to 16 min.", "HSE06 single point (56 atoms, 8 k-points): 32 s on 32 vCPUs (AMD EPYC).", "HSE06 single point, 3 runs (cell with vacuum): from 90 s (56 atoms, 3 k-points) to 3.2 min (168 atoms, 1 k-point) on 16 vCPUs (AMD EPYC), summing to 6.6 min.", "Together these used 28 vCPU-hours.", "These runs were for 4 cuts of its faces together."]}}